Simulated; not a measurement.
{"series": "Ions by the loss of X from SiIX, in the gas", "what_changes": "the ligand X", "about": "These values are gathered from the members' own records, and the series may have further members that aren't given here. A pair of members is compared in the methods that have both. The methods disagree on it if two put it in opposite orders, each by more than any stated margin, and it's otherwise too close to tell if one is within that margin. Signs are counted likewise. A percentage is null where the mean size is within the margin. Agreement between methods doesn't show that they're right.", "quantities": [{"quantity": "the threshold at 0 K of dissociative attachment, with the electron on what is lost, in eV", "methods_and_checks": ["A threshold is the least energy that an electron has to bring for the parts at rest, with no barrier or resonance calculated, and a negative one means that the step gives out energy. Single points in PySCF, in a triple-zeta basis with diffuse functions (quadruple zeta for CCSD(T)), on ωB97X-D3(BJ) structures, with a shared spin–orbit shift and, unless the value is vertical, zero-point energy. A member may never have been made. Each ion has the lowest form that any start reached. Other isomers weren't searched for, and may lie lower. Thresholds of attachment aren't checked against measurements."], "members": [{"member": "e⁻ + SiHI → SiI + H⁻ (X = H)", "ωB97M-V": 2.33, "PBE0-D3(BJ)": 2.31, "r²SCAN-D4": 2.23, "B2GP-PLYP-D3(BJ)": 2.44, "CCSD(T)": 2.32}, {"member": "e⁻ + SiMeI → SiI + CH3⁻ (X = Me)", "ωB97M-V": 3.05, "PBE0-D3(BJ)": 3.01, "r²SCAN-D4": 2.9, "B2GP-PLYP-D3(BJ)": 2.99, "CCSD(T)": 2.94}, {"member": "e⁻ + SiFI → SiI + F⁻ (X = F)", "ωB97M-V": 2.88, "PBE0-D3(BJ)": 2.71, "r²SCAN-D4": 2.76, "B2GP-PLYP-D3(BJ)": 2.72, "CCSD(T)": 2.77}, {"member": "e⁻ + SiClI → SiI + Cl⁻ (X = Cl)", "ωB97M-V": 0.81, "PBE0-D3(BJ)": 0.74, "r²SCAN-D4": 0.71, "B2GP-PLYP-D3(BJ)": 0.73, "CCSD(T)": 0.71}, {"member": "e⁻ + SiBrI → SiI + Br⁻ (X = Br)", "ωB97M-V": 0.39, "PBE0-D3(BJ)": 0.35, "r²SCAN-D4": 0.31, "B2GP-PLYP-D3(BJ)": 0.34, "CCSD(T)": 0.27}, {"member": "e⁻ + SiI2 → SiI + I⁻ (X = I)", "ωB97M-V": -0.11, "PBE0-D3(BJ)": -0.09, "r²SCAN-D4": -0.16, "B2GP-PLYP-D3(BJ)": -0.08, "CCSD(T)": -0.19}, {"member": "e⁻ + SiI(NMe2) → SiI + NMe2⁻ (X = NMe2, dimethylamido)", "ωB97M-V": 3.49, "PBE0-D3(BJ)": 3.37, "r²SCAN-D4": 3.26, "B2GP-PLYP-D3(BJ)": 3.46, "CCSD(T)": 3.43}, {"member": "e⁻ + SiI(OMe) → SiI + OCH3⁻ (X = OMe, methoxo)", "ωB97M-V": 3.24, "PBE0-D3(BJ)": 3.05, "r²SCAN-D4": 3.02, "B2GP-PLYP-D3(BJ)": 3.16, "CCSD(T)": 3.13}], "agreement": {"margin": 0.05, "all methods": {"on_each_member's_sign": {"agree": 8, "disagree": 0}, "on_each_pair's_order": {"agree": 27, "disagree": 0, "too_close_to_tell": 1}}, "PBE0-D3(BJ) against ωB97M-V": {"on_each_member's_sign": {"agree": 8, "disagree": 0}, "on_each_pair's_order": {"agree": 27, "disagree": 0, "too_close_to_tell": 1}, "mean_difference": -0.0788, "mean_absolute_difference_as_percent_of_the_mean_size": 4.1, "mean_absolute_difference_in_changes_between_members_as_percent_of_their_mean_size": 5.3}, "r²SCAN-D4 against ωB97M-V": {"on_each_member's_sign": {"agree": 8, "disagree": 0}, "on_each_pair's_order": {"agree": 28, "disagree": 0}, "mean_difference": -0.131, "mean_absolute_difference_as_percent_of_the_mean_size": 6.4, "mean_absolute_difference_in_changes_between_members_as_percent_of_their_mean_size": 4.6}, "B2GP-PLYP-D3(BJ) against ωB97M-V": {"on_each_member's_sign": {"agree": 8, "disagree": 0}, "on_each_pair's_order": {"agree": 28, "disagree": 0}, "mean_difference": -0.04, "mean_absolute_difference_as_percent_of_the_mean_size": 3.7, "mean_absolute_difference_in_changes_between_members_as_percent_of_their_mean_size": 5.6}, "CCSD(T) against ωB97M-V": {"on_each_member's_sign": {"agree": 8, "disagree": 0}, "on_each_pair's_order": {"agree": 28, "disagree": 0}, "mean_difference": -0.0875, "mean_absolute_difference_as_percent_of_the_mean_size": 4.3, "mean_absolute_difference_in_changes_between_members_as_percent_of_their_mean_size": 2.4}}}, {"quantity": "the threshold at 0 K of dissociative ionisation, in eV", "methods_and_checks": ["A threshold is the least energy that an electron has to bring for the parts at rest, with no barrier or resonance calculated, and a negative one means that the step gives out energy. Single points in PySCF, in a triple-zeta basis with diffuse functions (quadruple zeta for CCSD(T)), on ωB97X-D3(BJ) structures, with a shared spin–orbit shift and, unless the value is vertical, zero-point energy. A member may never have been made. Each ion has the lowest form that any start reached. Other isomers weren't searched for, and may lie lower. The check that follows covers only the members that are marked as within it. On 16 measured thresholds of dissociative ionisation (of halomethanes, three hydrides and three carbonyls), ωB97M-V is off by a mean of 0.25 eV (2.1%), which passes the limit of 3% that was set beforehand, as do its trends."], "members": [{"member": "e⁻ + SiHI → SiI⁺ + H + 2 e⁻ (X = H)", "ωB97M-V": 10.18, "PBE0-D3(BJ)": 10.22, "r²SCAN-D4": 10.26, "B2GP-PLYP-D3(BJ)": 10.1, "CCSD(T)": 10.22}, {"member": "e⁻ + SiMeI → SiI⁺ + CH3 + 2 e⁻ (X = Me)", "ωB97M-V": 10.19, "PBE0-D3(BJ)": 10.27, "r²SCAN-D4": 10.12, "B2GP-PLYP-D3(BJ)": 10.09, "CCSD(T)": 10.17}, {"member": "e⁻ + SiFI → SiI⁺ + F + 2 e⁻ (X = F)", "ωB97M-V": 13.3, "PBE0-D3(BJ)": 13.26, "r²SCAN-D4": 13.4, "B2GP-PLYP-D3(BJ)": 13.23, "CCSD(T)": 13.3}, {"member": "e⁻ + SiClI → SiI⁺ + Cl + 2 e⁻ (X = Cl)", "ωB97M-V": 11.48, "PBE0-D3(BJ)": 11.59, "r²SCAN-D4": 11.63, "B2GP-PLYP-D3(BJ)": 11.39, "CCSD(T)": 11.42}, {"member": "e⁻ + SiBrI → SiI⁺ + Br + 2 e⁻ (X = Br)", "ωB97M-V": 10.7, "PBE0-D3(BJ)": 10.94, "r²SCAN-D4": 10.99, "B2GP-PLYP-D3(BJ)": 10.73, "CCSD(T)": 10.71}, {"member": "e⁻ + SiI2 → SiI⁺ + I + 2 e⁻ (X = I)", "ωB97M-V": 9.9, "PBE0-D3(BJ)": 10.21, "r²SCAN-D4": 10.2, "B2GP-PLYP-D3(BJ)": 9.99, "CCSD(T)": 9.93}, {"member": "e⁻ + SiI(NMe2) → SiI⁺ + NMe2 + 2 e⁻ (X = NMe2, dimethylamido)", "ωB97M-V": 11.05, "PBE0-D3(BJ)": 11.1, "r²SCAN-D4": 11.01, "B2GP-PLYP-D3(BJ)": 11.08, "CCSD(T)": 11.12}, {"member": "e⁻ + SiI(OMe) → SiI⁺ + OCH3 + 2 e⁻ (X = OMe, methoxo)", "ωB97M-V": 11.79, "PBE0-D3(BJ)": 11.76, "r²SCAN-D4": 11.76, "B2GP-PLYP-D3(BJ)": 11.82, "CCSD(T)": 11.86}], "agreement": {"margin": 0.05, "all methods": {"on_each_member's_sign": {"agree": 8, "disagree": 0}, "on_each_pair's_order": {"agree": 24, "disagree": 1, "too_close_to_tell": 3}}, "PBE0-D3(BJ) against ωB97M-V": {"on_each_member's_sign": {"agree": 8, "disagree": 0}, "on_each_pair's_order": {"agree": 26, "disagree": 0, "too_close_to_tell": 2}, "mean_difference": 0.095, "mean_absolute_difference_as_percent_of_the_mean_size": 1.0, "mean_absolute_difference_in_changes_between_members_as_percent_of_their_mean_size": 11.2}, "r²SCAN-D4 against ωB97M-V": {"on_each_member's_sign": {"agree": 8, "disagree": 0}, "on_each_pair's_order": {"agree": 25, "disagree": 1, "too_close_to_tell": 2}, "mean_difference": 0.0975, "mean_absolute_difference_as_percent_of_the_mean_size": 1.2, "mean_absolute_difference_in_changes_between_members_as_percent_of_their_mean_size": 13.3}, "B2GP-PLYP-D3(BJ) against ωB97M-V": {"on_each_member's_sign": {"agree": 8, "disagree": 0}, "on_each_pair's_order": {"agree": 27, "disagree": 0, "too_close_to_tell": 1}, "mean_difference": -0.02, "mean_absolute_difference_as_percent_of_the_mean_size": 0.6, "mean_absolute_difference_in_changes_between_members_as_percent_of_their_mean_size": 6.5}, "CCSD(T) against ωB97M-V": {"on_each_member's_sign": {"agree": 8, "disagree": 0}, "on_each_pair's_order": {"agree": 27, "disagree": 0, "too_close_to_tell": 1}, "mean_difference": 0.0175, "mean_absolute_difference_as_percent_of_the_mean_size": 0.3, "mean_absolute_difference_in_changes_between_members_as_percent_of_their_mean_size": 4.2}}}, {"quantity": "the threshold at 0 K of dissociative attachment, with the electron on what remains, in eV", "methods_and_checks": ["A threshold is the least energy that an electron has to bring for the parts at rest, with no barrier or resonance calculated, and a negative one means that the step gives out energy. Single points in PySCF, in a triple-zeta basis with diffuse functions (quadruple zeta for CCSD(T)), on ωB97X-D3(BJ) structures, with a shared spin–orbit shift and, unless the value is vertical, zero-point energy. A member may never have been made. Each ion has the lowest form that any start reached. Other isomers weren't searched for, and may lie lower. Thresholds of attachment aren't checked against measurements."], "members": [{"member": "e⁻ + SiHI → SiI⁻ + H (X = H)", "ωB97M-V": 1.67, "PBE0-D3(BJ)": 1.32, "r²SCAN-D4": 1.28, "B2GP-PLYP-D3(BJ)": 1.51, "CCSD(T)": 1.52}, {"member": "e⁻ + SiMeI → SiI⁻ + CH3 (X = Me)", "ωB97M-V": 1.69, "PBE0-D3(BJ)": 1.37, "r²SCAN-D4": 1.15, "B2GP-PLYP-D3(BJ)": 1.5, "CCSD(T)": 1.48}, {"member": "e⁻ + SiFI → SiI⁻ + F (X = F)", "ωB97M-V": 4.8, "PBE0-D3(BJ)": 4.36, "r²SCAN-D4": 4.42, "B2GP-PLYP-D3(BJ)": 4.63, "CCSD(T)": 4.6}, {"member": "e⁻ + SiClI → SiI⁻ + Cl (X = Cl)", "ωB97M-V": 2.98, "PBE0-D3(BJ)": 2.69, "r²SCAN-D4": 2.65, "B2GP-PLYP-D3(BJ)": 2.8, "CCSD(T)": 2.72}, {"member": "e⁻ + SiBrI → SiI⁻ + Br (X = Br)", "ωB97M-V": 2.2, "PBE0-D3(BJ)": 2.04, "r²SCAN-D4": 2.01, "B2GP-PLYP-D3(BJ)": 2.13, "CCSD(T)": 2.02}, {"member": "e⁻ + SiI2 → SiI⁻ + I (X = I)", "ωB97M-V": 1.4, "PBE0-D3(BJ)": 1.31, "r²SCAN-D4": 1.22, "B2GP-PLYP-D3(BJ)": 1.4, "CCSD(T)": 1.23}, {"member": "e⁻ + SiI(NMe2) → SiI⁻ + NMe2 (X = NMe2, dimethylamido)", "ωB97M-V": 2.54, "PBE0-D3(BJ)": 2.2, "r²SCAN-D4": 2.04, "B2GP-PLYP-D3(BJ)": 2.49, "CCSD(T)": 2.42}, {"member": "e⁻ + SiI(OMe) → SiI⁻ + OCH3 (X = OMe, methoxo)", "ωB97M-V": 3.29, "PBE0-D3(BJ)": 2.86, "r²SCAN-D4": 2.78, "B2GP-PLYP-D3(BJ)": 3.22, "CCSD(T)": 3.16}], "agreement": {"margin": 0.05, "all methods": {"on_each_member's_sign": {"agree": 8, "disagree": 0}, "on_each_pair's_order": {"agree": 24, "disagree": 1, "too_close_to_tell": 3}}, "PBE0-D3(BJ) against ωB97M-V": {"on_each_member's_sign": {"agree": 8, "disagree": 0}, "on_each_pair's_order": {"agree": 26, "disagree": 0, "too_close_to_tell": 2}, "mean_difference": -0.302, "mean_absolute_difference_as_percent_of_the_mean_size": 11.8, "mean_absolute_difference_in_changes_between_members_as_percent_of_their_mean_size": 11.1}, "r²SCAN-D4 against ωB97M-V": {"on_each_member's_sign": {"agree": 8, "disagree": 0}, "on_each_pair's_order": {"agree": 25, "disagree": 1, "too_close_to_tell": 2}, "mean_difference": -0.378, "mean_absolute_difference_as_percent_of_the_mean_size": 14.7, "mean_absolute_difference_in_changes_between_members_as_percent_of_their_mean_size": 12.8}, "B2GP-PLYP-D3(BJ) against ωB97M-V": {"on_each_member's_sign": {"agree": 8, "disagree": 0}, "on_each_pair's_order": {"agree": 27, "disagree": 0, "too_close_to_tell": 1}, "mean_difference": -0.111, "mean_absolute_difference_as_percent_of_the_mean_size": 4.3, "mean_absolute_difference_in_changes_between_members_as_percent_of_their_mean_size": 6.6}, "CCSD(T) against ωB97M-V": {"on_each_member's_sign": {"agree": 8, "disagree": 0}, "on_each_pair's_order": {"agree": 27, "disagree": 0, "too_close_to_tell": 1}, "mean_difference": -0.177, "mean_absolute_difference_as_percent_of_the_mean_size": 6.9, "mean_absolute_difference_in_changes_between_members_as_percent_of_their_mean_size": 4.3}}}]}